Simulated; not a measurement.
{"formula": "AgH4Te", "space_group": "C2/m", "property": "spin–orbit splittings at the band edges", "method": {"name": "r²SCAN with spin–orbit coupling", "program": "dft", "known_error": "In our tests on 11 semiconductors with no atom heavier than tellurium, r²SCAN's split-off energies were typically 5% under the measured ones (in Carrier and Wei, arXiv:cond-mat/0403409), while its gaps are usually too narrow, and its spin splittings have had only one test against measurement (Sakano et al., arXiv:1205.3005)."}, "notes": ["The bands, and so the gap, were made self-consistent with spin–orbit coupling, with no atom moved.", "The crystal has an inversion, which with time reversal keeps every level twofold, so no band's spins are split.", "Coordinates of k are in the reciprocal axes of the conventional cell.", "The remaining notes are on the crystal's structure and ground state.", "r²SCAN+rVV10 puts Cu's and Ag's filled d levels too high, so such a compound's gap is typically 0.6 to 1.1 eV too narrow, and can close."], "structure": {"cell": {"a": 11.56, "b": 4.782, "c": 8.001, "beta": 122.02}, "sites": [["Ag", "4i", 0.1746, 0, 0.4523], ["H", "4i", 0.1129, 0, 0.0189], ["H", "4i", 0.158, 0, 0.129], ["H", "4i", 0.2065, 0, 0.7889], ["H", "4i", 0.2699, 0, 0.8899], ["Te", "4i", 0.473, 0, 0.6493]], "relaxed_in": "r²SCAN+rVV10", "starting_structure": "a calculated one from the Alexandria database"}, "values": {"r²SCAN_gap_without_the_coupling_eV": 0.23, "r²SCAN_gap_with_the_coupling_eV": 0.21, "valence_top_at": "zone-boundary point k = (1, 0, 0)", "conduction_bottom_at": "zone-boundary point k = (0, 0, 0.5)", "valence_spin_splitting_meV": 0, "valence_spin_splitting_coefficient_α_eV_Å": 0, "conduction_spin_splitting_meV": 0, "conduction_spin_splitting_coefficient_α_eV_Å": 0}, "ground_state": {"method": "r²SCAN+rVV10", "program": "dft", "energy_above_hull_meV_per_atom": 68, "magnetic_order": "none"}, "notes_on_the_results": {"notes": ["Without the coupling, neither edge is a threefold level that lies clear of the other bands, so no split-off energy is given.", "The remaining notes are on the crystal's structure and ground state.", "The crystal's relaxation began in space group P-1 with 12 atoms in the primitive cell, and ended within 0.03 Å of the higher symmetry of space group C2/m."]}, "run_times": {"this_property": ["r²SCAN single point (12 atoms, 60 k-points): 9 s on 4 vCPUs (Intel Xeon).", "r²SCAN single point (12 atoms, 224 k-points): 6 s on 16 vCPUs (Intel Xeon).", "r²SCAN single point with band energies, 3 runs (12 atoms, 140 k-points): from 5 s (bands at 15 k-points) to 8 s (bands at 60 k-points) on 16 vCPUs (Intel Xeon), summing to 21 s.", "r²SCAN+SOC single point with band energies (12 atoms, 90 k-points, with a search for the band edges over many further k-points): 13 s on 16 vCPUs (Intel Xeon).", "Together these used 11 vCPU-minutes."]}}